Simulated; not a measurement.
{"formula": "Ca2FeNi3Ge4", "space_group": "P-4m2", "property": "magnetic ground state among collinear orders", "method": {"name": "r²SCAN", "program": "dft", "known_error": "On metals of V to Ni other than oxides and halides in our tests, it told rightly whether a magnet has a net moment or is an antiferromagnet in 82 of 96, made strong magnets' net moments 14% too large on average, and gave moments to 13 of 22 that have no magnetic order. Its competing phases and elements may have used any of our builds. Put on one zero, their energies agreed within 0.13 meV per atom in nine of ten, but about one magnetic run in fifty ended in another state."}, "notes": ["The moments are spins alone, and a site's is that within a sphere whose radius is about 0.4 of its atom's shortest bond.", "A label such as Ni2 counts that element's sites, in the structure's order.", "r²SCAN puts the magnetic metals Cr, Fe and Co too low in energy beside many of their compounds, so one that has been made can seem unstable, most of all where that element is among its competing phases.", "Plain r²SCAN's moments in the antiferromagnetic metals that we tested were about right where the measured ones are large, but 1 to 2 μB too high where those are about 2 μB or less. Plain r²SCAN also gives moments, small or large, to many metals that have no magnetic order."], "caution": "Some of these results are doubtful; see the notes after them.", "structure": {"cell": {"a": 4.037, "c": 10.019}, "sites": [["Ca", "2g", 0, 0.5, 0.2543], ["Fe", "1a", 0, 0, 0], ["Ni", "1b", 0.5, 0.5, 0], ["Ni", "2g", 0, 0.5, 0.6263], ["Ge", "1c", 0.5, 0.5, 0.5], ["Ge", "1d", 0, 0, 0.5], ["Ge", "2g", 0, 0.5, 0.866]], "relaxed_in": "r²SCAN", "starting_structure": "a calculated one from the Alexandria database"}, "values": {"magnetic_order": "antiferromagnetic", "kind_of_order_is_decided_in_this_method": true, "net_moment_μB_per_formula_unit": 0.0, "site_moments_μB": {"Fe": [2.62, -2.62], "Ni2": [0.05, -0.05, 0.0], "Ge3": [0.07, -0.07, 0.0]}, "list_of_orders": [{"order": "the ground state's order (spins opposed in half of the Fe–Fe pairs at 4.07 Å and none at 9.91 Å)", "energy_meV_per_magnetic_atom": -29}, {"order": "spins opposed in half of the Fe–Fe pairs at 4.07 Å and half at 9.91 Å", "energy_meV_per_magnetic_atom": -22}, {"order": "spins opposed in all of the Fe–Fe pairs at 4.07 Å and none at 9.91 Å", "energy_meV_per_magnetic_atom": -21}, {"order": "spins opposed in half of the Fe–Fe pairs at 4.07 Å and all at 9.91 Å", "energy_meV_per_magnetic_atom": -17.4}, {"order": "parallel spins", "energy_meV_per_magnetic_atom": 0}]}, "ground_state": {"method": "r²SCAN", "program": "dft", "energy_above_hull_meV_per_atom": 49}, "notes_on_the_results": {"notes": ["By their coarse meshes of k-points, the list's energies can be several meV off.", "Spins are opposed in half of the Fe–Fe pairs at 4.04 Å and in all at 5.71 Å. The spins form alternating (100) layers, 4.0 Å apart.", "This is the lowest state found from eight collinear starts. The list's distances and energies, per Fe, are from rougher runs with fewer k-points, on the structure relaxed from parallel spins. With the two compared states relaxed and with the full k-points, this state lies 30 meV per Fe below parallel spins. The list leaves out further states, from −16.2 up.", "In its magnetic order, a distortion strains the crystal by up to 0.4% and shifts atoms by up to 0.02 Å, which is averaged out in the structure that is given."]}}